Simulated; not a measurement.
{"formula": "V2CSb", "space_group": "P6_3/mmc", "property": "altermagnetism and spin splitting", "method": {"name": "r²SCAN", "program": "dft", "known_error": "Its classing of a given order agreed with a second analysis for all 137 antiferromagnets in our tests, so it is as sure as the calculated order and structure."}, "notes": ["In the calculated order, spins are opposed in all of the V–V pairs at 2.67 Å and in none at 3.17 Å. The real crystal's pattern can be another.", "The values leave out spin–orbit coupling.", "The remaining notes are on the crystal's structure and ground state.", "r²SCAN can give a metal moments that are too large, or that the real one lacks, and can choose the wrong order."], "values": {"is_altermagnet": false, "largest_spin_moment_within_a_sphere_μB": 0.69}, "structure": {"cell": {"a": 3.166, "c": 12.564}, "sites": [["V", "4f", "1/3", "2/3", 0.5775], ["C", "2a", 0, 0, 0], ["Sb", "2c", "1/3", "2/3", 0.25]], "relaxed_in": "r²SCAN", "starting_structure": "a calculated one from the Open Quantum Materials Database"}, "ground_state": {"method": "r²SCAN", "program": "dft", "energy_above_hull_meV_per_atom": 124, "magnetic_order": "antiferromagnetic"}, "notes_on_the_results": {"notes": ["It isn't an altermagnet, since an inversion takes one spin's atoms to the other's, which makes the two spins' bands the same at every k-point. None of the orders that were searched is one."]}}